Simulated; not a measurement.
{"formula": "MoCr2Ir5", "space_group": "Fmm2", "property": "magnetic ordering temperature, exchange couplings and magnons", "method": {"name": "r²SCAN linear response, with a classical Monte Carlo", "program": "The DFT code and UppASD 6.0.2"}, "notes": ["The spins are turned slightly, with all the electrons free to relax, and the energy is mapped on E = −Σ J e·e over pairs of unit vectors, so a positive J favours parallel spins.", "The Curie–Weiss temperature is much rougher than an ordering temperature, and can have the wrong sign where couplings compete.", "A coupling's neighbours are the number of such pairs that an atom of its first site has, on average.", "The values leave out spin–orbit coupling.", "The remaining notes are on the crystal's structure and ground state.", "r²SCAN puts the magnetic metals Cr, Fe and Co too low in energy beside many of their compounds, so one that has been made can seem unstable, most of all where that element is among its competing phases.", "r²SCAN can give a metal moments that are too large, or that the real one lacks, and can choose the wrong order."], "caution": "Some of these results are doubtful; see the notes after them.", "structure": {"cell": {"a": 5.458, "b": 8.704, "c": 9.434}, "sites": [["Mo", "4a", 0, 0, 0], ["Cr", "8c", 0, 0.244, 0.3317], ["Ir", "4a", 0, 0, 0.5026], ["Ir", "8b", 0.25, 0.25, 0.0815], ["Ir", "8d", 0.247, 0, 0.7581]], "relaxed_in": "r²SCAN", "starting_structure": "a calculated one from the Alexandria database"}, "values": {"neel_temperature_K": 680, "mean_field_temperature_K": 1130, "curie_weiss_temperature_K": -852, "model_keeps_the_order": true, "magnon_bandwidth_meV": 351, "fastest_magnon_speed_km_per_s": 110, "mean_spins_with_what_they_induce_μB": {"Cr": 1.94}, "chief_couplings": [{"pair": "Cr–Cr", "distance_Å": 2.73, "neighbours": 2, "spins": "opposed", "J_meV": -91.7}, {"pair": "Cr–Cr", "distance_Å": 4.25, "neighbours": 1, "spins": "opposed", "J_meV": 41.4}, {"pair": "Cr–Cr", "distance_Å": 4.46, "neighbours": 1, "spins": "opposed", "J_meV": -50.7}, {"pair": "Cr–Cr", "distance_Å": 4.72, "neighbours": 2, "spins": "opposed", "J_meV": -16.5}, {"pair": "Cr–Cr", "distance_Å": 5.45, "neighbours": 4, "spins": "parallel", "J_meV": 10.1}, {"pair": "Cr–Cr", "distance_Å": 5.45, "neighbours": 2, "spins": "parallel", "J_meV": -2.2}, {"pair": "Cr–Cr", "distance_Å": 6.91, "neighbours": 4, "spins": "opposed", "J_meV": -8.5}, {"pair": "Cr–Cr", "distance_Å": 6.91, "neighbours": 2, "spins": "opposed", "J_meV": -1.0}]}, "ground_state": {"method": "r²SCAN", "program": "dft", "energy_above_hull_meV_per_atom": 36, "magnetic_order": "antiferromagnetic"}, "notes_on_the_results": {"notes": ["In this calculation it is a metal.", "All of one atom's couplings add up to: Cr +291 meV. In such a sum each counts as positive where it favours this order. The model fades them out between 12 and 24 Å, and each sum is of the faded ones, though the chief couplings are given whole. In the model, parallel spins lie 256 meV per spin above this order, with the structure held.", "This order isn't quite stable in the model, but cooling it in UppASD finds nothing that is lower by a thousandth of its energy.", "In one direction its order has next to no stiffness, since its layers or chains are hardly coupled or since couplings cancel, and a lone layer or chain of such spins never quite orders. So the Monte Carlo's figure is only an estimate: the temperature at which the order spreads across the finite sample that was simulated, or across one of its layers. Whether and where the real crystal orders would depend on its anisotropy and on quantum fluctuations, which are left out.", "The magnons are from linear spin-wave theory without anisotropy. The long waves' speed in the slowest direction couldn't be settled. The higher magnons would be broadened by the electrons' spin flips.", "The response is on a k-mesh of 864 points, with a smearing of 0.1 eV.", "A metal's distant couplings converge slowly. In our test on 142 metals of up to 16 atoms, by the force theorem, a k-mesh 1.5 times as fine, with the couplings faded out by 36 Å, changed the mean-field temperature by a median 1%. It changed those stiffnesses and magnon speeds that we would give as values by a median 3%, and one in ten by over 14%, and it reversed the order's stability against small turns in 9 of the metals."]}, "run_times": {"this_property": ["r²SCAN single point (8 atoms, 135 k-points, spin-polarised, light settings): 15 s on 4 vCPUs (AMD EPYC).", "r²SCAN single point with exchange couplings (8 atoms, 864 k-points, spin-polarised): 10 min on 16 vCPUs (Intel Xeon).", "UppASD, classical Heisenberg Monte Carlo temperature scan with the model's ground state and spin waves (2 spins and 1,048 couplings per cell, supercells of some thousands of spins): 12 min on 2 vCPUs (AMD EPYC).", "Together these used 3.1 vCPU-hours."]}}